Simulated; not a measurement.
{"formula": "MnRuP", "space_group": "P-62m", "property": "optical response and colour of a metal", "method": {"name": "r²SCAN", "program": "dft", "known_error": "In our tests on 21 metals, its reflectance near 633 nm missed the measured one by 4 percentage points in the median, but by 19 to 28 in copper, TiN and AuAl₂, and in an earlier test by 38 in VN."}, "notes": ["The spectrum is that of independent particles, without local fields or spin–orbit coupling. The free electrons' damping isn't calculated, but taken as 0.1 eV. The transitions between bands are smeared by 0.1 eV, and their lifetimes, which would smooth peaks and dips, are left out.", "A reflectance is a flat surface's at normal incidence, and the colour is that of its mirror reflection in daylight. They and ε are means over polarisations. The film is free-standing and has that mean ε, and the sunlight is AM1.5G. The sphere is far smaller than the wavelength, and a value for a range is a mean over photon energy.", "These are the figures of the magnetic order that is given, and can change much with that order. The plasma energy and colour can be far off if the moments are false.", "The lowest plasmon is taken as the first energy at which ε₁ rises through zero with an ε₂ under 2, or under 5 if that zero is sharp. The strongest peak of energy loss can lie far higher. Over 8 eV ε₁ often grazes zero, so the plasmon can be many eV wide, and another zero could have counted. Its energy hasn't been tested against measurement.", "The remaining notes are on the crystal's structure and ground state.", "r²SCAN can give a metal moments that are too large, or that the real one lacks, and can choose the wrong order.", "r²SCAN's large moments on Mn made several metals' volumes over 5% too large in our tests."], "caution": "The crystal's structure or ground state is in some doubt; see the notes after the results.", "values": {"unscreened_plasma_energy_of_free_electrons_eV": 3.03, "least_unscreened_plasma_energy_over_polarisations_eV": 2.17, "polarisation_of_plasmon_and_onset": "along c", "lowest_plasmon_eV": 22.36, "interband_onset_eV": null, "reflectance_percent": {"450 nm": 52, "550 nm": 50, "633 nm": 49, "650 nm": 49}, "permittivity_at_633_nm": {"ε1": 13, "ε2": 21}, "interband_ε2": {"0.5 eV": 11, "0.75 eV": 30, "1 eV": 23, "1.25 eV": 19, "1.5 eV": 18, "2 eV": 21, "3 eV": 22, "5 eV": 8.1}, "colour_CIELAB": {"L*": 76, "a*": 1, "b*": -2, "C*": 3}, "sunlight_absorbed_by_an_opaque_piece_percent": 49, "daylight_through_a_10_nm_film_percent": 20, "width_of_hyperbolic_range_eV": 0.11, "absorption_of_a_small_sphere_in_water_um2_per_um3": {"400 to 700 nm": 9.1, "700 to 1350 nm": 4.3}, "mean_interband_ε2_from_800_to_2500_nm": 22}, "structure": {"cell": {"a": 6.293, "c": 3.506}, "sites": [["Mn", "3f", 0.4029, 0, 0], ["Ru", "3g", 0.7416, 0, 0.5], ["P", "1a", 0, 0, 0], ["P", "2d", "1/3", "2/3", 0.5]], "relaxed_in": "r²SCAN", "starting_structure": "a calculated one from the Open Quantum Materials Database"}, "ground_state": {"method": "r²SCAN", "program": "dft", "energy_above_hull_meV_per_atom": 14, "magnetic_order": "ferromagnetic"}, "notes_on_the_results": {"notes": ["The free electrons' plasma energy is 3.03 eV (2.2 across c and 4.3 along c). The plasmon is given for light polarised along c, where the crystal conducts best. That polarisation's ε₁ first rises through zero at 0.62 eV, but with an ε₂ of 30 that is too damped to count as a plasmon. The lowest zero that is sharp, or has little loss, is the plasmon at 22.36 eV.", "Up to 8 eV, the mean ε₂ of the transitions between bands has local peaks of 30 at 0.8 eV and 23 at 2.8 eV. For light polarised along c, the ε₂ of the transitions between bands is already over 1 at 0.3 eV, the lowest energy that is looked at, so no onset is given. A clear window, in which it stays under 1 just above the plasmon, is looked for only where the plasmon lies under 5 eV.", "At 633 nm, depending on the polarisation, it reflects 52% across c and 42% along c, a contrast of 10 points.", "The absorption of a small sphere of it in water has no strong, clear peak between 0.5 and 5 eV, but rises to 53 μm² per μm³ by 5 eV. The sphere's plasmon needs ε₁ near −3.5 and a small ε₂.", "From 0.40 eV to 0.51 eV the crystal is hyperbolic: ε₁ is negative for one polarisation and positive for another, and in both larger in size than ε₂. The loss matters least at 0.47 eV, where ε is 24 + 16i across c and −37 + 22i along c. Its lower end is set by the positive ε₁, and just beyond it ε is 15 + 16i across c. Its upper end is set by the negative ε₁, and just beyond it ε is −20 + 21i along c.", "The remaining notes are on the crystal's structure and ground state.", "The crystal lies 14 meV per atom above another structure of this formula, one built by analogy with a form of MnFeP, in space group Pnma."]}, "run_times": {"this_property": ["r²SCAN single point with independent-particle optics (9 atoms, 896 k-points, 130 bands, k·p interpolation between the k-points, spin-polarised): 8.0 min on 4 vCPUs (Intel Xeon)."]}}